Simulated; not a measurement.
{"formula": "Sc6Cu2Zn", "space_group": "Immm", "property": "plasma frequency and Fermi velocity", "method": {"name": "r²SCAN", "program": "The DFT code and BoltzTraP2 26.3.1", "known_error": "In our tests on 28 metals, its plasma frequencies missed the measured ones by 13% in the median and were mostly too high, most of all in the magnets Fe and FeSn, at 1.7 and 2.6 times the measured."}, "notes": ["BoltzTraP2 interpolated the bands from 102 irreducible k-points. The sums over the Fermi surface are at 300 K, without spin–orbit coupling. The plasma frequency is Drude's, unscreened. All electrons are taken to have one mean free path λ, which isn't calculated. Correlations that make electrons heavier are left out."], "structure": {"cell": {"a": 8.837, "b": 8.971, "c": 9.187}, "sites": [["Sc", "8l", 0, 0.2148, 0.1758], ["Sc", "8m", 0.2998, 0, 0.2394], ["Sc", "8n", 0.3184, 0.276, 0], ["Cu", "4e", 0.1406, 0, 0], ["Cu", "4i", 0, 0, 0.3715], ["Zn", "2b", 0, 0.5, 0.5], ["Zn", "2d", 0.5, 0, 0.5]], "relaxed_in": "r²SCAN", "starting_structure": "a calculated one from the Alexandria database"}, "values": {"plasma_frequency_eV": 1.51, "rms_fermi_velocity_1e5_m_per_s": 1.56, "resistivity_times_mean_free_path_1e-16_ohm_m2": 37.3, "lowest_plasma_frequency_eV": 1.31, "highest_plasma_frequency_eV": 1.72, "resistivity_times_mean_free_path_along_best_axis_1e-16_ohm_m2": 30.4, "resistivity_times_mean_free_path_along_worst_axis_1e-16_ohm_m2": 46.4}, "ground_state": {"method": "r²SCAN", "program": "dft", "energy_above_hull_meV_per_atom": 40, "magnetic_order": "none"}, "notes_on_the_results": {"notes": ["The plasma frequency is 1.72 eV along b, 1.47 along c and 1.31 along a, with a root mean square of 1.51. On their own k-mesh, these sums have 0.72 states per eV and atom at the Fermi level.", "The resistivity times λ is 30.4 × 10⁻¹⁶ Ω m² along b, 38.5 along c and 46.4 along a, with a harmonic mean of 37.3."]}, "run_times": {"this_property": ["r²SCAN single point with band energies, 3 runs (18 atoms, 5×5×5 k-mesh): from 16 s (bands at 46 k-points) to 37 s (bands at 320 k-points) on 16 vCPUs (AMD EPYC), summing to 74 s.", "BoltzTraP2, band interpolation and Boltzmann transport, 2 runs (18 atoms, 13 bands): 4 s (46 irreducible k-points) and 4 s (102 irreducible k-points) on 4 vCPUs (Intel Xeon).", "Together these used 20 vCPU-minutes."]}}